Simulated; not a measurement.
{"formula": "CaHfO3", "space_group": "I4/mcm", "property": "spin–orbit splittings at the band edges", "method": {"name": "r²SCAN with spin–orbit coupling", "program": "dft", "known_error": "In our tests on 11 semiconductors with no atom heavier than tellurium, r²SCAN's split-off energies were typically 5% under the measured ones (in Carrier and Wei, arXiv:cond-mat/0403409), while its gaps are usually too narrow, and its spin splittings have had only one test against measurement (Sakano et al., arXiv:1205.3005)."}, "notes": ["The bands, and so the gap, were made self-consistent with spin–orbit coupling, with no atom moved.", "The crystal has an inversion, which with time reversal keeps every level twofold, so no band's spins are split.", "Coordinates of k are in the reciprocal axes of the conventional cell.", "The remaining notes are on the crystal's structure and ground state.", "The gap in r²SCAN is typically 20 to 30% too narrow, by our tests.", "With spin–orbit coupling a gap in r²SCAN is usually too narrow, so it needn't be nearer the real one than the gap without."], "caution": "The crystal's structure or ground state is in some doubt; see the notes after the results.", "values": {"r²SCAN_gap_without_the_coupling_eV": 4.72, "r²SCAN_gap_with_the_coupling_eV": 4.6, "valence_top_at": "zone-boundary point k = (0, 0, 1)", "conduction_bottom_at": "Γ", "valence_spin_splitting_meV": 0, "valence_spin_splitting_coefficient_α_eV_Å": 0, "conduction_spin_splitting_meV": 0, "conduction_spin_splitting_coefficient_α_eV_Å": 0}, "structure": {"cell": {"a": 5.623, "c": 8.185}, "sites": [["Ca", "4b", 0, 0.5, 0.25], ["Hf", "4c", 0, 0, 0], ["O", "4a", 0, 0, 0.25], ["O", "8h", 0.1758, 0.6758, 0]], "relaxed_in": "r²SCAN", "starting_structure": "a calculated one from the Open Quantum Materials Database"}, "ground_state": {"method": "r²SCAN", "program": "dft", "energy_above_hull_meV_per_atom": 64, "magnetic_order": "none"}, "notes_on_the_results": {"notes": ["Without the coupling, neither edge is a threefold level that lies clear of the other bands, so no split-off energy is given.", "The remaining notes are on the crystal's structure and ground state.", "The crystal lies 64 meV per atom above another structure of this formula, one from the Materials Project in space group Pnma."]}, "run_times": {"this_property": ["r²SCAN+SOC single point with band energies (10 atoms, 75 k-points, with a search for the band edges over many further k-points): 10 s on 16 vCPUs (AMD EPYC)."]}}